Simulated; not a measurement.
{"film": "amorphous In–Ga–Zn oxide (In:Ga:Zn = 3:1:2)", "atoms_in_a_cell": {"In": 36, "Ga": 12, "Zn": 24, "O": 96}, "method": "Plane-wave PAW calculations in our DFT code, on periodic amorphous cells of about 72 metal atoms, which a learned potential quenched and r²SCAN relaxed. The other methods are single points there, and the nuclei are at rest. DD-PBE0 has 1/ε∞ of exact exchange, and HISS is a double range-separated hybrid. DD-RSH-CAM has Thomas and Fermi's range here, counting the d shells, which isn't fitted to ε(q) as the published method's is. In the gaps that share is 0.26 and that range 1.28 Å⁻¹, while for ε∞ DD-PBE0's share is 1.11 over r²SCAN's ε∞ of the cell. The structures are from the one k-point (¼, ¼, ¼), and the levels and masses from a 2×2×2 mesh that includes Γ. Permittivities are by perturbation theory, with the field on a shifted 2×2×2 mesh. The middle of the smooth cutoff is at 540 eV, or 510 in the hybrids and 570 in TASK, and the ageing's trials were at 330.", "film's_making": "The film is modelled by 7 cubic, periodic and stoichiometric cells of 168 atoms, with no surface and no hydrogen of their own. A learned potential cooled each from a melt, at 10 K/ps from 1,900 to 700 K, at no pressure. 1 more of this film's cells was dropped for beginning to crystallise. r²SCAN relaxed the cells to zero pressure, though a cube keeps a shear stress of about 1 GPa, and aged them: it put a vacancy (neutral, and +2) or a proton at each O, or a hydride beside each metal atom, relaxed, undid that and relaxed again, and kept any form that was over 0.04 eV lower with no O–O or metal–metal bond. A wider search can still find lower ones. A sputtered or ALD film isn't made so, and its structure may differ.", "definitions": "The gap is from the highest filled level to the lowest empty one. The former is a localised tail state, so it isn't a Tauc gap. An edge's zero is the electrostatic potential within 0.5 Å of the O nuclei, less the free atom's, as a mean. It depends on the PAW datasets, so only changes between films in one method mean anything. Those aren't band offsets, since the zero moves with O's neighbours, as a core level does. The mass is the mean of three at the conduction band's minimum, with no carriers. The ions' part is harmonic and at fixed strain, and one soft mode can raise it greatly, so a film's is its cells' median. A metal atom is bonded to each O within 2.65 Å for In, 2.4 for Ga and 2.5 for Zn. The number of atoms that a state is spread over is the inverse of the sum of their shares' squares. Bragg strength is the mean of the three largest |⟨exp(ik·r)⟩|², and crystal-like atoms are counted by Steinhardt's q₆, each for the more ordered of the cations and the anions. A cell that passed 0.35 or 25% was dropped.", "known_errors": "In one cell of InGaZnO₄, Γ alone gave gaps within 0.05 eV (1.1%) of this mesh's in r²SCAN, TASK, HSE06, PBE0, DD-RSH-CAM and G₀W₀, and finer meshes raised r²SCAN's ε∞ by 0.4%. G₀W₀'s gap there, at Γ, was 21% wider from HSE06 than from r²SCAN. Before any ageing, eight cells of InGaZnO₄ that were three times as large had mean gaps at Γ 11 ± 4% narrower in r²SCAN and 7 ± 2% in HSE06 than eight of this size (with standard errors). So the gap isn't converged in size, probably since a larger cell holds a deeper tail state. In r²SCAN those cells were 1.3 ± 0.8% denser, and their mean bonds 0.1 to 0.2% longer. For ten cells drawn at random across the films, r²SCAN in VASP (at 600 eV, with its own PAW datasets) gave gaps at Γ 1.2 to 2.7% narrower than our DFT code's, and pressures of 0.8 to 1.1 GPa, which our DFT code's stiffnesses turn into 0.8 to 1.2% more volume. With harder datasets, at 750 eV and Γ alone, one of them had −0.6 GPa.", "lab_check": "Against measured films, r²SCAN's densities of InGaZnO₄, In₂O₃ and Ga₂O₃ were 2.3% off and the peaks of six bond lengths 0.9% (root mean squares), within our bars of 5 and 2%. Ten measured gaps, of eight compositions from In:Ga:Zn 1:0:1 to Ga₂O₃, were compared with the nearest of ours. On average HSE06's were 21% too narrow, which misses our bar of 15%, r²SCAN's 56%, TASK's 25% and those of G₀W₀ on r²SCAN 6%, while HISS's were 8% too wide, DD-PBE0's 9% and DD-RSH-CAM's 34%. A measured gap is an extrapolated onset, which leaves out the tail states that set these. HSE06's changes with composition were off by 18% of the measured changes (0.14 eV), within our bar of 50%. With no bar set, for InGaZnO₄ and Ga₂O₃ the root of DD-PBE0's ε∞ was 3 to 5% under the refractive index at 620 to 980 nm, and that ε∞ with the ions' part was 1 and 10% over the static permittivity. The masses and edges weren't checked.", "cell": 4, "structure_in_r²SCAN": {"cube's_side_Å": 12.9333, "positions_Å": ["In 8.295 0.818 10.082", "In 6.812 9.267 6.748", "In 8.049 5.713 6.636", "In 10.965 9.291 12.558", "In 6.045 12.424 12.853", "In 6.404 6.776 3.803", "In 0.766 9.767 10.742", "In 6.194 7.705 11.498", "In 6.222 11.280 3.715", "In 2.428 3.807 5.402", "In 8.907 11.552 1.087", "In 9.237 2.757 7.406", "In 11.807 0.549 5.708", "In 1.211 1.328 2.980", "In 12.051 4.828 7.390", "In 1.017 10.711 4.117", "In 12.478 4.503 3.342", "In 9.870 10.986 8.219", "In 3.235 6.855 12.603", "In 6.109 4.800 0.773", "In 4.423 6.630 6.257", "In 3.622 9.310 8.911", "In 6.515 0.825 6.688", "In 3.149 5.338 2.697", "In 1.286 8.675 1.401", "In 9.068 12.177 4.836", "In 6.087 11.266 9.197", "In 8.917 4.254 2.239", "In 3.581 11.809 1.992", "In 10.914 12.566 11.524", "In 6.203 3.667 4.742", "In 10.171 6.351 4.392", "In 3.064 12.633 11.415", "In 0.781 7.240 4.921", "In 10.859 1.374 2.208", "In 3.682 8.787 4.225", "Ga 4.106 11.375 6.207", "Ga 1.097 4.937 0.503", "Ga 8.278 7.404 9.408", "Ga 5.350 2.340 11.156", "Ga 4.192 6.044 9.293", "Ga 11.264 3.964 12.727", "Ga 3.586 0.680 8.303", "Ga 7.252 1.000 2.506", "Ga 4.437 3.458 7.806", "Ga 11.120 9.378 2.668", "Ga 1.077 5.053 10.086", "Ga 12.720 11.701 1.249", "Zn 8.572 2.309 12.705", "Zn 11.183 6.699 1.227", "Zn 8.457 8.891 4.027", "Zn 11.193 9.868 5.722", "Zn 12.020 2.518 10.141", "Zn 1.637 7.128 7.785", "Zn 7.976 10.402 11.386", "Zn 5.931 9.262 1.354", "Zn 2.424 2.380 10.385", "Zn 8.515 7.746 1.262", "Zn 10.979 7.421 7.628", "Zn 0.418 1.457 12.483", "Zn 1.854 0.509 5.957", "Zn 3.793 9.800 11.951", "Zn 1.018 2.487 7.749", "Zn 9.376 2.508 4.646", "Zn 0.456 12.749 9.104", "Zn 9.990 4.828 9.572", "Zn 7.007 4.315 9.702", "Zn 11.373 6.782 10.759", "Zn 3.324 2.512 0.641", "Zn 8.656 5.839 12.150", "Zn 4.146 1.911 3.493", "Zn 0.214 9.866 7.693", "O 8.767 2.134 2.814", "O 12.122 8.440 1.381", "O 4.466 7.506 8.200", "O 9.750 1.476 11.415", "O 3.074 10.721 4.818", "O 2.065 8.708 12.397", "O 4.520 6.569 10.996", "O 2.365 5.880 9.086", "O 7.668 7.556 7.686", "O 0.961 3.254 9.541", "O 0.636 12.763 4.536", "O 12.424 5.676 9.445", "O 5.136 9.718 10.317", "O 3.533 4.803 6.803", "O 7.500 6.078 10.492", "O 5.528 8.400 5.369", "O 12.179 8.440 11.118", "O 4.308 5.652 1.003", "O 7.140 6.732 0.212", "O 0.206 0.564 1.262", "O 12.460 2.471 3.164", "O 8.454 4.477 8.390", "O 4.739 10.066 2.763", "O 10.713 12.632 0.905", "O 10.680 0.264 3.962", "O 12.120 6.578 3.743", "O 7.095 10.600 0.325", "O 2.332 1.551 12.162", "O 0.516 3.736 6.381", "O 4.213 2.625 9.689", "O 0.273 0.723 7.312", "O 4.102 3.880 3.941", "O 1.631 10.957 1.911", "O 12.559 0.701 10.761", "O 5.489 12.272 5.409", "O 4.911 10.282 7.507", "O 5.554 2.650 6.545", "O 8.188 3.774 5.677", "O 10.293 2.976 0.933", "O 12.686 3.203 11.954", "O 7.782 8.731 10.575", "O 4.971 0.567 11.445", "O 8.288 7.088 4.885", "O 10.704 2.262 6.062", "O 10.377 5.012 11.495", "O 5.336 0.108 8.346", "O 2.875 12.331 7.120", "O 10.032 6.878 9.291", "O 6.137 5.614 5.637", "O 7.165 8.399 2.623", "O 9.949 12.396 9.614", "O 8.052 12.175 2.954", "O 10.549 11.695 6.287", "O 10.991 3.361 8.704", "O 6.885 4.877 2.859", "O 3.102 0.985 2.089", "O 10.318 5.875 6.536", "O 8.017 4.125 0.276", "O 4.263 6.839 3.717", "O 12.852 6.817 6.875", "O 12.154 10.855 2.840", "O 7.668 0.714 0.642", "O 7.120 2.625 10.725", "O 5.009 3.115 12.817", "O 10.931 9.308 7.596", "O 5.592 12.588 2.112", "O 1.620 8.651 3.470", "O 2.295 0.481 9.610", "O 2.569 7.627 5.976", "O 2.623 10.740 10.570", "O 1.793 6.550 1.329", "O 8.077 0.915 5.376", "O 1.722 5.380 11.782", "O 7.758 10.661 8.021", "O 1.469 5.209 4.081", "O 6.044 1.965 3.495", "O 1.605 8.852 8.755", "O 9.557 6.362 2.261", "O 0.186 9.664 5.759", "O 4.024 11.495 12.922", "O 7.173 12.083 10.806", "O 9.709 10.874 12.040", "O 12.523 10.934 12.493", "O 7.741 10.389 5.031", "O 9.633 9.598 1.608", "O 9.984 7.411 12.676", "O 4.822 8.473 0.007", "O 2.972 2.204 7.417", "O 8.030 1.276 8.130", "O 10.383 4.290 3.800", "O 12.243 5.061 1.069", "O 2.443 1.840 4.645", "O 10.419 8.854 4.273", "O 2.008 3.699 1.521", "O 12.751 10.967 9.210", "O 5.403 4.793 8.725"], "greatest_shear_stress_from_being_held_cubic_GPa": 1.1}, "network_in_r²SCAN": {"percent_of_atoms_by_their_number_of_bonds": {"In": {"4": 3, "5": 44, "6": 53}, "Ga": {"4": 75, "5": 25}, "Zn": {"4": 75, "5": 25}, "O": {"3": 35, "4": 64, "5": 1}}, "bonds'_quartiles_Å": {"In–O": [2.111, 2.155, 2.235], "Ga–O": [1.834, 1.848, 1.886], "Zn–O": [1.952, 1.987, 2.04]}, "percent_of_linked_polyhedra_that_share": {"a corner": 79, "an edge": 21, "a face": 1}, "radius_of_a_cell's_widest_void_to_the_nuclei_Å": 2.4, "Bragg_strength": 0.16, "percent_of_crystal-like_atoms": 1, "mean_Bader_charges_e": {"In": 1.93, "Ga": 1.93, "Zn": 1.3, "O": -1.29}}, "edge_states_in_HSE06": {"highest_filled": {"atoms_that_it_is_spread_over": 12, "percent_on": {"In": 3, "Ga": 0, "Zn": 12, "O": 85}}, "lowest_empty": {"atoms_that_it_is_spread_over": 149, "percent_on": {"In": 31, "Ga": 5, "Zn": 13, "O": 51}}}, "warnings_on_these_values": ["permittivities: soft_polar_mode"], "values": {"gap, in eV": {"r²SCAN": 1.07, "TASK": 1.95, "HSE06": 2.15, "HISS": 3.04, "DD-PBE0": 2.94, "DD-RSH-CAM": 3.74, "G₀W₀ on r²SCAN": 2.45}, "valence edge against a reference at the O atoms, in eV": {"r²SCAN": -10.16, "TASK": -10.65, "HSE06": -10.98, "HISS": -11.99, "DD-PBE0": -11.46, "DD-RSH-CAM": -12.3}, "conduction edge against a reference at the O atoms, in eV": {"r²SCAN": -9.09, "TASK": -8.69, "HSE06": -8.83, "HISS": -8.95, "DD-PBE0": -8.52, "DD-RSH-CAM": -8.56}, "electron's effective mass, in m₀": {"r²SCAN": 0.213, "TASK": 0.269, "HSE06": 0.241}, "optical permittivity ε∞": {"r²SCAN": 4.3, "DD-PBE0": 3.86}, "ions' part of the static permittivity": {"r²SCAN": 11.3}, "density, in g/cm³": {"r²SCAN": 6.2}, "mean In–O bond, in Å": {"r²SCAN": 2.185}, "mean Ga–O bond, in Å": {"r²SCAN": 1.883}, "mean Zn–O bond, in Å": {"r²SCAN": 2.012}, "mean number of bonds of In": {"r²SCAN": 5.5}, "mean number of bonds of Ga": {"r²SCAN": 4.25}, "mean number of bonds of Zn": {"r²SCAN": 4.25}, "mean number of bonds of O": {"r²SCAN": 3.66}}, "ageing_in_r²SCAN": {"trials": 364, "of_which_lowered_the_cell": 4, "lower_forms_taken": 1, "each_cell's_fall_in_energy_eV": [0.16], "like_trials_afterwards_at_random_sites": 24, "falls_of_over_0.04_eV_in_those": []}, "note_on_the_runs": "A run of the ageing, or of its test, holds dozens to hundreds of relaxations, of which only the longest gives the steps and atoms below. A figure in a warning there is one run's.", "run_times": ["anneals by molecular dynamics, and relaxations with a learned potential, and not DFT, 7 runs (168 atoms): 125 to 1,118 s each on one shared H100.", "r²SCAN relaxation of the atoms and the volume, in our DFT code, 2 runs (168 atoms): 9 to 16 s each on one H200.", "r²SCAN relaxations that age the cell, in our DFT code, 2 runs (167 to 169 atoms): 115 to 1,212 s each on one H200.", "permittivities by perturbation theory, in r²SCAN and then DD-PBE0, in our DFT code (168 atoms): 183 s on one H200.", "single points in r²SCAN, TASK, HSE06, HISS, DD-PBE0, DD-RSH-CAM, with the search for lower states, in our DFT code (168 atoms): 194 s on one H200.", "G₀W₀ on r²SCAN, in our DFT code (168 atoms): 45 s on one H200.", "effective masses by perturbation theory, in r²SCAN, TASK and HSE06, in our DFT code (168 atoms): 27 s on one H200.", "r²SCAN relaxations that test the cell's ageing, in our DFT code (167 atoms): 117 s on one H200."]}